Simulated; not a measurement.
{"material": "amorphous Ga₆₆Sn₁₉Si₁₅ oxide", "family": "amorphous oxide semiconductors", "design": {"base": "Ga", "second": "Sn", "second_percent": 19, "third": "Si", "third_percent": 15, "fourth": null, "fourth_percent": 0}, "nominal_atomic_percent": {"Ga": 24.72, "O": 62.55, "Si": 5.62, "Sn": 7.12}, "method": "One cell of this glass, which learned potentials quenched from the melt and DFT then relaxed. One cell's values scatter about the glass's. Springs kept the hot anions from pairing. So fast a quench leaves more disorder than a real glass has, and the composition may really crystallise or unmix. VASP then calculated the cells in r²SCAN+rVV10 at one k-point, without spin. A cell counts as relaxed if no force is over 0.15 eV/Å. A learned potential proposes how the ions follow a strain or a field, and directions in which it slides are pinned. That can leave one cell's modulus a fifth too high. The moduli are Voigt's averages, an upper bound. Neighbours are counted within 1.32 times the cation's usual distance to its three nearest anions, and their means are over the cations. The mean bond length averages each kind of bond's median. The formation energy is from the elements' crystals and molecules, whose runs had their own cutoff and k-meshes, with no correction. The electrons' responses are plain r²SCAN's. The spectrum is of independent electrons on a finer mesh, with the empty bands raised by HSE06's shift. Tauc's line is fitted where α is 30,000 to 200,000 per cm, and no gap is given where it ends well below the cells' lowest transitions. The index is at 633 nm, from ε∞ in a finite field, with that spectrum's dispersion.", "check_against_measurements": {"summary": "Against measurements on dense films and bulk glasses of oxides and oxynitrides, this method's mean error, and its root-mean-square error in a change, were: density 1% low and 5% (45 cases); Young's modulus 18% low and 21% (29 cases); index 1% high and 3% (34 cases); dielectric constant κ 3% low and 37% (76 cases); Tauc gap 13% low and 23% (31 cases, and 1 with no value). Over amorphous materials of all sorts, they were 1% high and 2% for 50 bond lengths, and 1% high and 13% for 53 coordination numbers. No formation energy or thermal conductivity was compared.", "properties": {"density": {"bar": "met", "least_change_taken_as_resolved": "12%"}, "Young's modulus": {"bar": "missed, with an error in a change of 21% (23% among films), against a bar of 11% and 64% for predicting no change", "least_change_taken_as_resolved": "26%"}, "refractive index": {"bar": "missed, with an error in a change of 4.1% among films, against a bar of 3.5% and 19% for predicting no change", "least_change_taken_as_resolved": "7%"}, "dielectric constant κ": {"bar": "missed, with an error in a change of 37% (45% among films), against a bar of 15% and 90% for predicting no change", "least_change_taken_as_resolved": "57%"}, "mean bond length": {"bar": "missed, with an error in a change of 2.7% among films, against a bar of 2% and 22% for predicting no change", "least_change_taken_as_resolved": "4%"}, "mean coordination number": {"bar": "missed, with an error in a change of 13% (15% among films), against a bar of 10% and 69% for predicting no change", "least_change_taken_as_resolved": "17%"}}}, "atoms_in_the_cell": {"Ga": 26, "O": 65, "Si": 6, "Sn": 7}, "density_g_per_cm3": 5.088, "youngs_modulus_gpa": 117.861, "mean_coordination": 4.718, "mean_bond_length_angstrom": 1.904, "formation_energy_ev_per_atom": -2.08, "static_dielectric_constant": 10.62, "refractive_index": 1.872, "bulk_modulus_gpa": 96.615, "shear_modulus_gpa": 45.447, "electronic_dielectric_constant": 3.402, "hse06_gap_between_levels_at_gamma_ev": 3.233, "failures": [], "structure_from_the_learned_potential": {"cubic_cell_side_angstrom": 10.819, "positions_angstrom": {"Ga": [[9.32, 8.455, 2.103], [8.598, 7.285, 9.894], [10.426, 5.958, 3.836], [0.127, 2.815, 7.383], [4.101, 6.184, 7.366], [7.761, 2.451, 0.202], [4.612, 1.157, 1.21], [5.664, 9.042, 2.166], [3.455, 4.498, 1.418], [0.387, 5.951, 0.777], [4.714, 1.883, 9.043], [7.511, 6.77, 3.725], [7.127, 2.042, 3.689], [4.06, 9.112, 10.523], [6.736, 10.695, 10.358], [4.963, 8.228, 5.225], [0.512, 6.06, 8.012], [6.032, 4.793, 9.291], [7.957, 9.841, 4.887], [2.039, 0.634, 9.677], [4.026, 5.824, 4.104], [2.922, 1.289, 6.542], [9.344, 4.335, 9.42], [8.678, 3.91, 2.422], [0.479, 2.792, 1.08], [8.899, 4.795, 6.248]], "O": [[5.844, 1.587, 10.472], [4.992, 4.815, 0.079], [10.46, 10.031, 1.889], [5.802, 3.273, 4.206], [10.238, 6.826, 2.184], [8.268, 8.246, 8.384], [1.963, 2.016, 4.777], [5.684, 9.341, 9.64], [0.358, 7.661, 8.848], [4.304, 0.879, 3.203], [5.941, 10.593, 1.293], [4.641, 8.025, 1.012], [2.863, 4.453, 3.484], [3.19, 7.418, 4.818], [7.6, 3.892, 9.905], [3.282, 10.56, 5.443], [7.278, 10.68, 8.264], [2.973, 2.509, 9.575], [3.51, 0.109, 10.797], [9.039, 8.742, 0.246], [2.004, 3.039, 7.31], [1.645, 0.507, 7.783], [6.954, 6.489, 10.183], [1.131, 9.74, 10.245], [10.471, 1.51, 6.157], [5.827, 6.803, 4.46], [9.89, 2.74, 8.802], [4.493, 8.05, 7.045], [4.214, 5.088, 5.8], [2.001, 6.394, 6.915], [3.004, 8.342, 9.284], [9.927, 10.408, 8.622], [10.614, 4.294, 3.094], [0.624, 7.049, 4.734], [8.8, 5.902, 4.774], [0.453, 1.611, 2.63], [0.634, 1.323, 10.742], [9.534, 3.307, 0.814], [10.782, 10.493, 4.412], [4.315, 0.455, 7.946], [4.587, 9.24, 3.643], [5.569, 3.202, 8.254], [2.148, 10.265, 2.938], [4.497, 5.801, 2.319], [8.357, 0.667, 10.806], [7.024, 7.826, 2.067], [9.516, 5.544, 7.849], [1.555, 7.253, 0.358], [7.18, 2.69, 1.909], [8.602, 8.436, 3.843], [1.04, 4.613, 9.066], [8.839, 2.76, 3.923], [9.739, 5.865, 10.442], [3.552, 4.973, 8.642], [5.931, 5.633, 7.639], [10.62, 4.064, 5.947], [3.773, 2.711, 1.742], [1.388, 8.863, 6.413], [7.579, 5.422, 2.358], [7.64, 3.557, 6.382], [7.281, 0.274, 3.847], [9.084, 9.823, 6.384], [4.321, 2.317, 5.918], [6.379, 9.348, 5.873], [1.516, 4.389, 0.943]], "Si": [[3.485, 10.454, 3.869], [1.5, 8.174, 9.853], [1.788, 7.486, 5.699], [0.607, 10.795, 2.995], [8.603, 9.742, 7.966], [2.431, 3.847, 8.672]], "Sn": [[10.133, 10.526, 10.661], [5.522, 9.693, 7.669], [0.025, 2.68, 4.436], [0.276, 10.448, 6.442], [3.759, 2.734, 3.967], [5.716, 3.835, 6.33], [6.029, 6.246, 1.103]]}}, "structure_relaxed_by_dft": {"cubic_cell_side_angstrom": 10.793, "positions_angstrom": {"Ga": [[9.223, 8.426, 2.078], [8.606, 7.248, 9.82], [10.393, 5.955, 3.85], [0.166, 2.806, 7.379], [4.071, 6.183, 7.364], [7.709, 2.434, 0.186], [4.617, 1.158, 1.205], [5.693, 9.034, 2.169], [3.459, 4.496, 1.383], [0.392, 5.943, 0.813], [4.706, 1.888, 9.021], [7.491, 6.744, 3.741], [7.098, 2.048, 3.681], [4.051, 9.066, 10.502], [6.74, 10.649, 10.32], [4.93, 8.223, 5.208], [0.493, 6.034, 7.99], [6.035, 4.802, 9.258], [7.934, 9.826, 4.869], [2.047, 0.634, 9.656], [3.991, 5.818, 4.092], [2.925, 1.292, 6.518], [9.359, 4.283, 9.457], [8.661, 3.903, 2.401], [0.495, 2.786, 1.084], [8.864, 4.759, 6.265]], "O": [[5.849, 1.586, 10.439], [4.995, 4.791, 0.079], [10.408, 10.003, 1.884], [5.782, 3.311, 4.166], [10.208, 6.828, 2.202], [8.228, 8.22, 8.32], [1.971, 2.013, 4.763], [5.668, 9.298, 9.605], [0.328, 7.625, 8.859], [4.304, 0.881, 3.193], [5.948, 10.573, 1.278], [4.676, 7.989, 1.016], [2.826, 4.444, 3.474], [3.148, 7.415, 4.797], [7.584, 3.867, 9.852], [3.285, 10.522, 5.429], [7.255, 10.669, 8.248], [2.968, 2.508, 9.574], [3.514, 0.098, 10.776], [9.014, 8.722, 0.203], [2.053, 3.051, 7.285], [1.633, 0.538, 7.769], [6.944, 6.466, 10.14], [1.144, 9.713, 10.21], [10.46, 1.52, 6.135], [5.794, 6.79, 4.445], [9.876, 2.692, 8.78], [4.47, 8.037, 7.028], [4.169, 5.078, 5.798], [2.005, 6.388, 6.924], [3.003, 8.277, 9.254], [9.913, 10.37, 8.588], [10.606, 4.294, 3.076], [0.556, 7.05, 4.814], [8.762, 5.854, 4.779], [0.451, 1.603, 2.63], [0.643, 1.318, 10.724], [9.521, 3.306, 0.784], [10.76, 10.448, 4.414], [4.296, 0.456, 7.93], [4.57, 9.214, 3.613], [5.528, 3.22, 8.219], [2.139, 10.238, 2.919], [4.493, 5.783, 2.313], [8.355, 0.665, 10.775], [7.07, 7.827, 2.041], [9.465, 5.52, 7.867], [1.569, 7.239, 0.385], [7.147, 2.692, 1.898], [8.579, 8.403, 3.864], [1.016, 4.574, 9.04], [8.831, 2.743, 3.902], [9.721, 5.841, 10.451], [3.531, 5.001, 8.678], [5.921, 5.642, 7.594], [10.612, 4.075, 5.945], [3.755, 2.706, 1.725], [1.398, 8.864, 6.448], [7.559, 5.413, 2.35], [7.607, 3.504, 6.342], [7.252, 0.266, 3.798], [9.051, 9.827, 6.362], [4.347, 2.292, 5.882], [6.345, 9.358, 5.85], [1.531, 4.38, 0.928]], "Si": [[3.475, 10.429, 3.849], [1.499, 8.139, 9.839], [1.772, 7.486, 5.716], [0.591, 10.756, 2.987], [8.572, 9.725, 7.937], [2.439, 3.844, 8.67]], "Sn": [[10.12, 10.497, 10.633], [5.496, 9.673, 7.646], [0.034, 2.685, 4.427], [0.262, 10.432, 6.449], [3.751, 2.739, 3.945], [5.691, 3.838, 6.302], [6.028, 6.235, 1.097]]}}, "run_times": ["melt and quench on the learned potential PET-MAD-S 1.6 (with VASP's single points, to correct its pressure), 6 runs (96 to 104 atoms): 2,613 to 4,400 s each on 16 vCPUs (AMD EPYC, Intel Xeon).", "r²SCAN+rVV10 relaxation in VASP, 6 runs (96 to 104 atoms): 520 to 2,555 s each on 16 vCPUs (AMD EPYC, Intel Xeon).", "r²SCAN response to a field in VASP, 4 runs (96 to 104 atoms): 1,334 to 3,809 s each on 16 vCPUs (AMD EPYC, Intel Xeon).", "r²SCAN+rVV10 force constants in VASP, 4 runs (96 to 104 atoms): 1,231 to 2,002 s each on 16 vCPUs (AMD EPYC, Intel Xeon).", "r²SCAN+rVV10 elastic constants in VASP, 6 runs (96 to 104 atoms): 2,295 to 3,691 s each on 16 vCPUs (AMD EPYC, Intel Xeon).", "HSE06 levels in VASP, 4 runs (96 to 104 atoms): 237 to 389 s each on 16 vCPUs (AMD EPYC, Intel Xeon).", "r²SCAN optical spectrum in VASP, 4 runs (96 to 104 atoms): 1,483 to 2,828 s each on 16 vCPUs (AMD EPYC, Intel Xeon)."]}